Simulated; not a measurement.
{"formula": "BaCO3", "space_group": "Pmmn", "property": "point defect", "of": {"defect": "O vacancy", "site": ["O", "4e", 0.25, 0.5486, 0.6342]}, "method": {"name": "r²SCAN supercell at one k-point, searched from several starting structures in PBEsol, corrected for its size, and set against HSE06's band edges", "program": "VASP 6.6.1, with our DFT code for the band edges and the permittivity, and pydefect 0.10.1 for the correction", "known_error": "Seven anion vacancies' levels were 0.6 eV from measured ones on average; formation energies were 0.5 eV off for Schottky and Frenkel pairs, nearly all in halides, and a like calculation of neutral oxygen vacancies was 0.8 eV off."}, "notes": ["Each charge's spin was chosen at a k-point that splits degenerate levels, and in PBEsol unless another came close there, so a higher one may be the true one.", "The remaining notes are on the crystal's structure and ground state.", "The gap in r²SCAN is typically 20 to 30% too narrow, by our tests."], "caution": "Some of these results are doubtful; see the notes after them.", "values": {"stable_charges": null, "transition_levels": null, "formation_energy_with_fermi_level_at_valence_band_top_eV": null, "formation_energy_with_fermi_level_in_mid_gap_eV": null}, "structure": {"origin_choice": 2, "cell": {"a": 5.188, "b": 5.539, "c": 4.627}, "sites": [["Ba", "2a", 0.25, 0.25, 0.1226], ["C", "2b", 0.25, 0.75, 0.4952], ["O", "2b", 0.25, 0.75, 0.216], ["O", "4e", 0.25, 0.5486, 0.6342]], "relaxed_in": "r²SCAN", "starting_structure": "a calculated one from the Materials Cloud three-dimensional crystals database, as copied in the data set Massive Atomic Diversity"}, "ground_state": {"method": "r²SCAN", "program": "our DFT code", "energy_above_hull_meV_per_atom": 47, "magnetic_order": "none"}, "notes_on_the_results": {"notes": ["Charges from +2 to −4 were calculated, in a supercell of 80 atoms whose images lie 10.8 Å apart. There, at one mean-value k-point, away from Γ, VASP relaxed 15 defect structures with PBEsol, and then, with r²SCAN, the best at each charge that the defect held. A relaxation stops, often at its first step in the second functional, once it is predicted to gain under 4 meV more in the first or 8 meV in the second, and that gain is counted. One that runs out of steps may have up to 50 meV left. The size correction (after Kumagai and Oba) uses a static permittivity of 10.7 to 15.8 by axis. Of two sites it is on the one that is lowest at a charge of +2, by 0.58 eV in PBEsol. Its other charges were started only there, and on another site its levels may differ.", "The band edges are HSE06's, by our DFT code, 6.5 eV apart. Aligned by the mean electrostatic potential, HSE06's valence-band top lies 0.89 eV below r²SCAN's, and its conduction-band bottom 0.40 eV above r²SCAN's, whose gap is 5.19 eV with the supercell's settings. Unless it is said below, a deep level stays put while those edges move, so its depth changes by that edge's shift.", "The defect's levels aren't settled, since at a charge of −3 a run didn't finish or didn't settle.", "The study goes on without counting those runs of the defect, so none of the numbers below is settled. As the Fermi level rises through the gap, the defect's charge goes from +2 to +1, then 0, then −1, then −2, then −3. (+2/+1) lies 2.43 eV above the valence-band top and 4.04 eV below the conduction-band bottom. (+1/0) lies 2.72 eV above the valence-band top and 3.75 eV below the conduction-band bottom. (0/−1) lies 5.31 eV above the valence-band top and 1.16 eV below the conduction-band bottom. (−1/−2) lies 5.84 eV above the valence-band top and 0.63 eV below the conduction-band bottom. (−2/−3) lies 5.85 eV above the valence-band top and 0.62 eV below the conduction-band bottom.", "At a charge of +2, its nearest C (at first 1.29 Å away) moves about 0.3 Å outwards. At a charge of +1, with one unpaired electron and 93% of the atoms' spin on one C and two O, its nearest C (at first 1.29 Å away) moves about 0.1 Å outwards. At a charge of 0, its nearest C (at first 1.29 Å away) moves about 0.1 Å inwards. At a charge of −1, with one unpaired electron and 52% of the atoms' spin on one C, its nearest C (at first 1.29 Å away) moves about 0.25 Å inwards. At a charge of −2, with two unpaired electrons and 49% of the atoms' spin on two C, its nearest C (at first 1.29 Å away) moves about 0.2 Å inwards.", "Formation energy, not settled: 1.66 eV with the Fermi level in mid-gap (−3.49 eV at the valence-band top and −0.76 eV at the conduction-band bottom), under the conditions of growth that favour the defect most, with a chemical potential, counted from the element at 0 K, of −3.25 eV for O, in equilibrium with elemental C and solid BaO from the Materials Project. Under the conditions that favour it least, it costs 2.15 eV more. Where the energy is below zero, the defect would form until it had moved the Fermi level.", "At a charge of +1 the defect can capture an electron from the conduction-band bottom, which frees 3.75 eV. Its luminescence isn't settled, since its levels aren't, so these numbers are only for information. The atoms then move, by 4.0 amu^½ Å in mass-weighted distance, and give 1.76 eV to phonons, so the emission peaks at 1.99 eV. Of that relaxation, 0.47 eV is the correction for the cell's size, mostly for the ions' polarisation beyond it. The motion and its forces are only those within the cell. By the forces that set off that motion, the phonons' mean energy is 101 meV, and so the Huang–Rhys factor is 17. That makes the band 0.99 eV wide at half its height in the cold, and 1.01 eV at 300 K. The two states' parabolas cross 0.56 eV up, which is the classical barrier to capture without light. Any error in HSE06's gap passes into these energies.", "At a charge of −3 at least one starting structure didn't settle, or rearranged the whole cell, and is left out. At a charge of −3 the defect has more electrons than its kind usually holds. The extra electrons may be trapped on the host's atoms beside it, and no run shows whether they would be lower if trapped far away.", "The remaining notes are on the crystal's structure and ground state.", "The crystal lies 47 meV per atom above another structure of this formula, a measured one (COD 9013804) in space group Pnma."]}, "run_times": {"this_property": ["Our DFT code, r²SCAN single point (10 atoms, 72 k-points): 6 s on 4 vCPUs (AMD EPYC).", "Our DFT code, HSE06 single point with band energies (10 atoms, 36 k-points, bands at 4 k-points): 25 s on 16 vCPUs (AMD EPYC).", "Our DFT code, r²SCAN single point with band energies (10 atoms, 192 k-points, bands at 4 k-points): 10 s on 4 vCPUs (AMD EPYC).", "Our DFT code, r²SCAN DFPT Γ-point phonons, permittivity and Born charges with their ground state (10 atoms, 72 k-points, further k-points of its own for the field's response): 20 s on 16 vCPUs (AMD EPYC).", "pydefect, finite-size charge corrections, 21 runs: 2 to 3 s each on 4 vCPUs, summing to 44 s.", "Its runs, timed or not, include those on the perfect crystal, and any on an element, but not those behind its hull of competing phases."]}}